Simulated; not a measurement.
{"formula": "Pt3Si", "space_group": "P2_1/m", "property": "Bader charges", "method": {"name": "r²SCAN, with Bader's analysis of the density", "program": "our DFT code", "known_error": "In our tests on over 100 crystals, our DFT code's and VASP's mean charges of an element differed by 0.01 e in the median, and by about 0.3 e at most, in perchlorates, where our DFT code's match a calculation with all the electrons."}, "notes": ["A Bader charge is not an oxidation state: in a salt it's usually smaller, and in an alloy it also counts how the atoms share the space.", "Our own script averages the atoms' charges, and gives any maximum of the density on a bond between two like atoms of a non-metal or metalloid to those atoms.", "Electrons between the atoms, as in an electride, count as an atom's unless the density has a maximum there.", "The values leave out spin–orbit coupling."], "caution": "The crystal's structure or ground state is in some doubt; see the notes after the results.", "structure": {"cell": {"a": 5.524, "b": 3.6, "c": 6.224, "beta": 104}, "sites": [["Pt", "2e", 0.0712, 0.25, 0.3108], ["Pt", "2e", 0.281, 0.25, 0.9343], ["Pt", "2e", 0.6096, 0.25, 0.3793], ["Si", "2e", 0.6856, 0.25, 0.7939]], "relaxed_in": "r²SCAN", "starting_structure": "a calculated one from the Alexandria database"}, "values": {"mean_charges_e": {"Pt": -0.52, "Si": 1.56}, "mean_basin_volumes_Å3": {"Pt": 17.4, "Si": 7.7}}, "ground_state": {"method": "r²SCAN", "program": "our DFT code", "energy_above_hull_meV_per_atom": 121, "magnetic_order": "none"}, "notes_on_the_results": {"notes": ["The remaining notes are on the crystal's structure and ground state.", "Another structure of this formula, one from the Materials Project in space group Pnma, lies 50 meV per atom below the crystal."]}, "run_times": {"this_property": ["Our DFT code, r²SCAN single point with Bader charges (8 atoms, 720 k-points): 18 s on 16 vCPUs (AMD EPYC)."]}}